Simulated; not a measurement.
{"material": "amorphous Al₀.₅Pr₀.₅O₁.₂₉N₀.₁₄ on 4H-SiC", "family": "amorphous insulators on GaN and silicon carbide", "design": {"channel": "4H-SiC", "host": "Al", "guest": "Pr", "share": 0.5, "nitrogen": 0.1}, "what": "one periodic stack of amorphous Al₀.₅Pr₀.₅O₁.₂₉N₀.₁₄ and 4H-SiC(0001), with two interfaces", "formula": "Al21Pr21C120H24N8O63Si120", "method": "Quenched from the melt with the learned potential PET-MAD, and partly relaxed in r²SCAN (our DFT code) with the channel's inner planes held. The barriers use this stack's line-up, HSE06 edges for the channel, and dielectric-dependent PBE0 edges for the vibrating glass. The channel is two mirrored halves, whose backs are capped with hydrogen and face each other across a gap.", "check_against_measurements": {"summary": "Barriers for holes were compared with 18 photoemission values from three groups, mostly of simple oxides on GaN. A change of insulator within one group's values was 0.63 eV off, against 1.03 eV for predicting no change, but among the metal oxides alone it was hardly better than predicting no change. Barriers for electrons failed the same check (1.6 eV off, no better than no change), and oxynitrides, the interface's own dipole and the other properties are unchecked.", "properties": {"barrier for holes": {"bar": "missed, with an error in a change of 0.63 eV, where 0.5 was allowed and predicting no change gives 1.03", "least_change_taken_as_resolved": "0.65 eV"}}, "failed": {"barrier for electrons": "an error in a change of 1.63 eV, against a bar of 0.50 and 1.60 for predicting no change"}}, "known_limit": "Against 12 measured cases on GaN and SiC, ten of this method's conduction edges were within about 0.8 eV, as often high as low. MgO's was about 3 eV too low, and that of an oxide of Al and Ti 1.5 eV too high. So a change in the barrier for electrons between insulators was no better than predicting none. Where our DFT code holds a lanthanide's 4f shell in the core, it uses pslibrary's PAW files with an added f projector. That projector was set by agreement with VASP, so a repeat in VASP isn't wholly independent.", "caveats": ["The learned potential treated Pr as La. DFT has Pr with its 4f shell in the core, so the edges leave out any 4f levels.", "By our own rule, a cell is partly crystallised if its cations' strongest Bragg peak is over half a perfect crystal's. Glassy ones have 0.15 to 0.4 of it, and some lie between.", "The hybrid's gaps of these glasses can miss those of real films by about 2 eV either way. Silica's is 9.9 eV against a measured 8.9 (Afanas'ev and Stesmans, 2000), and MgO's barriers on GaN are 2.3 eV for holes and 0.1 for electrons, against a measured 1.2 and 2.8 (Supardan and colleagues, 2019)."], "against_photoemission": "This very pair wasn't compared. In the check's Al₂O₃ on 4H-SiC, the insulator's conduction edge over the channel's valence edge is 0.82 eV below one group's measured value, and the barrier for holes is 0.71 eV above one group's measured value. In the check's Al₂Hf₂O₇ on 4H-SiC, the insulator's conduction edge over the channel's valence edge is 0.24 eV below one group's measured value, and the barrier for holes is 1.01 eV above one group's measured value. Nitrogen moves the valence edge, and this design may miss by another amount.", "quench_ps": 13.8, "partly_crystallised": false, "strongest_bragg_peak_of_the_cations": 0.257, "barriers_ev": {"electrons": 0.862, "holes": 1.133}, "r2scan_gap_at_one_k_point_ev": 1.468, "largest_force_left_ev_angstrom": 0.493, "structure_from_learned_potential": {"lattice_angstrom": [[9.228, 5.328, 0.0], [-9.228, 5.328, 0.0], [0.0, 0.0, 46.41]], "sites_fractional": [["Si", 0.0019, 0.5067, 0.592], ["Si", 0.1698, 0.8373, 0.5914], ["Si", 0.0089, 0.0077, 0.592], ["Si", 0.1717, 0.3385, 0.5869], ["Si", 0.3293, 0.6624, 0.5925], ["Si", 0.3379, 0.172, 0.5894], ["Si", 0.5008, 0.5025, 0.5911], ["Si", 0.671, 0.8392, 0.591], ["Si", 0.5089, 0.012, 0.5898], ["Si", 0.6701, 0.3404, 0.5899], ["Si", 0.8356, 0.6764, 0.5897], ["Si", 0.8405, 0.1727, 0.5898], ["C", 0.168, 0.6704, 0.5776], ["C", 0.3376, 0.0039, 0.5771], ["C", 0.171, 0.1708, 0.5762], ["C", 0.3375, 0.5041, 0.5759], ["C", 0.5011, 0.8372, 0.5789], ["C", 0.5031, 0.3375, 0.5765], ["C", 0.6663, 0.6708, 0.5769], ["C", 0.839, 0.0044, 0.5774], ["C", 0.6738, 0.1746, 0.5759], ["C", 0.836, 0.5071, 0.5774], ["C", 0.0051, 0.8392, 0.5767], ["C", 0.0043, 0.3407, 0.5768], ["Si", 0.1666, 0.6673, 0.5368], ["Si", 0.3338, 0.0001, 0.5363], ["Si", 0.167, 0.167, 0.5358], ["Si", 0.334, 0.5007, 0.5358], ["Si", 0.4998, 0.8336, 0.5371], ["Si", 0.5005, 0.3341, 0.5361], ["Si", 0.6663, 0.6674, 0.5364], ["Si", 0.8343, 0.0002, 0.5366], ["Si", 0.6677, 0.1678, 0.5358], ["Si", 0.8341, 0.5015, 0.5365], ["Si", 0.0009, 0.8343, 0.5364], ["Si", 0.0009, 0.3348, 0.536], ["C", 0.1667, 0.5, 0.5228], ["C", 0.3333, 0.8333, 0.5228], ["C", 0.1667, 1.0, 0.5228], ["C", 0.3333, 0.3333, 0.5228], ["C", 0.5, 0.6667, 0.5228], ["C", 0.5, 0.1667, 0.5228], ["C", 0.6667, 0.5, 0.5228], ["C", 0.8333, 0.8333, 0.5228], ["C", 0.6667, 1.0, 0.5228], ["C", 0.8333, 0.3333, 0.5228], ["C", 0.0, 0.6667, 0.5228], ["C", 0.0, 0.1667, 0.5228], ["Si", 0.1667, 0.5, 0.482], ["Si", 0.3333, 0.8333, 0.482], ["Si", 0.1667, 1.0, 0.482], ["Si", 0.3333, 0.3333, 0.482], ["Si", 0.5, 0.6667, 0.482], ["Si", 0.5, 0.1667, 0.482], ["Si", 0.6667, 0.5, 0.482], ["Si", 0.8333, 0.8333, 0.482], ["Si", 0.6667, 1.0, 0.482], ["Si", 0.8333, 0.3333, 0.482], ["Si", 0.0, 0.6667, 0.482], ["Si", 0.0, 0.1667, 0.482], ["C", 0.1667, 0.6667, 0.4684], ["C", 0.3333, 0.0, 0.4684], ["C", 0.1667, 0.1667, 0.4684], ["C", 0.3333, 0.5, 0.4684], ["C", 0.5, 0.8333, 0.4684], ["C", 0.5, 0.3333, 0.4684], ["C", 0.6667, 0.6667, 0.4684], ["C", 0.8333, 0.0, 0.4684], ["C", 0.6667, 0.1667, 0.4684], ["C", 0.8333, 0.5, 0.4684], ["C", 0.0, 0.8333, 0.4684], ["C", 0.0, 0.3333, 0.4684], ["Si", 0.1667, 0.6667, 0.4277], ["Si", 0.3333, 0.0, 0.4277], ["Si", 0.1667, 0.1667, 0.4277], ["Si", 0.3333, 0.5, 0.4277], ["Si", 0.5, 0.8333, 0.4277], ["Si", 0.5, 0.3333, 0.4277], ["Si", 0.6667, 0.6667, 0.4277], ["Si", 0.8333, 0.0, 0.4277], ["Si", 0.6667, 0.1667, 0.4277], ["Si", 0.8333, 0.5, 0.4277], ["Si", 0.0, 0.8333, 0.4277], ["Si", 0.0, 0.3333, 0.4277], ["C", 1.0, 0.5, 0.4143], ["C", 0.1667, 0.8333, 0.4143], ["C", 0.0, 0.0, 0.4143], ["C", 0.1667, 0.3333, 0.4143], ["C", 0.3333, 0.6667, 0.4143], ["C", 0.3333, 0.1667, 0.4143], ["C", 0.5, 0.5, 0.4143], ["C", 0.6667, 0.8333, 0.4143], ["C", 0.5, 1.0, 0.4143], ["C", 0.6667, 0.3333, 0.4143], ["C", 0.8333, 0.6667, 0.4143], ["C", 0.8333, 0.1667, 0.4143], ["Si", 1.0, 0.5, 0.3735], ["Si", 0.1667, 0.8333, 0.3735], ["Si", 0.0, 0.0, 0.3735], ["Si", 0.1667, 0.3333, 0.3735], ["Si", 0.3333, 0.6667, 0.3735], ["Si", 0.3333, 0.1667, 0.3735], ["Si", 0.5, 0.5, 0.3735], ["Si", 0.6667, 0.8333, 0.3735], ["Si", 0.5, 1.0, 0.3735], ["Si", 0.6667, 0.3333, 0.3735], ["Si", 0.8333, 0.6667, 0.3735], ["Si", 0.8333, 0.1667, 0.3735], ["C", 0.1667, 0.6667, 0.3599], ["C", 0.3333, 0.0, 0.3599], ["C", 0.1667, 0.1667, 0.3599], ["C", 0.3333, 0.5, 0.3599], ["C", 0.5, 0.8333, 0.3599], ["C", 0.5, 0.3333, 0.3599], ["C", 0.6667, 0.6667, 0.3599], ["C", 0.8333, 0.0, 0.3599], ["C", 0.6667, 0.1667, 0.3599], ["C", 0.8333, 0.5, 0.3599], ["C", 0.0, 0.8333, 0.3599], ["C", 0.0, 0.3333, 0.3599], ["H", 0.1667, 0.6667, 0.3368], ["H", 0.3333, 0.0, 0.3368], ["H", 0.1667, 0.1667, 0.3368], ["H", 0.3333, 0.5, 0.3368], ["H", 0.5, 0.8333, 0.3368], ["H", 0.5, 0.3333, 0.3368], ["H", 0.6667, 0.6667, 0.3368], ["H", 0.8333, 0.0, 0.3368], ["H", 0.6667, 0.1667, 0.3368], ["H", 0.8333, 0.5, 0.3368], ["H", 0.0, 0.8333, 0.3368], ["H", 0.0, 0.3333, 0.3368], ["Si", 0.9929, 0.5008, 0.0019], ["Si", 0.1733, 0.8349, 0.0012], ["Si", 0.0044, 0.9994, 0.9989], ["Si", 0.1602, 0.3295, 0.9999], ["Si", 0.3179, 0.6536, 0.0006], ["Si", 0.3344, 0.1678, 0.9998], ["Si", 0.4955, 0.4981, 0.9991], ["Si", 0.6692, 0.833, 0.9975], ["Si", 0.5017, 0.0057, 0.9984], ["Si", 0.6652, 0.3388, 0.0006], ["Si", 0.8371, 0.6696, 0.9992], ["Si", 0.8329, 0.1684, 0.0016], ["C", 0.1626, 0.6648, 0.0151], ["C", 0.3375, 0.0031, 0.0137], ["C", 0.166, 0.1669, 0.013], ["C", 0.3288, 0.4952, 0.0135], ["C", 0.4953, 0.8299, 0.0096], ["C", 0.4987, 0.3353, 0.0137], ["C", 0.6661, 0.6668, 0.012], ["C", 0.8341, 0.9992, 0.0124], ["C", 0.6657, 0.1689, 0.0137], ["C", 0.8298, 0.5025, 0.0144], ["C", 0.0033, 0.8344, 0.0132], ["C", 0.9984, 0.3343, 0.0142], ["Si", 0.1661, 0.6664, 0.055], ["Si", 0.3346, 0.001, 0.0543], ["Si", 0.1664, 0.1667, 0.054], ["Si", 0.3325, 0.4988, 0.0544], ["Si", 0.4991, 0.8327, 0.0532], ["Si", 0.4998, 0.3339, 0.0542], ["Si", 0.6667, 0.6668, 0.0535], ["Si", 0.8335, 0.9993, 0.0538], ["Si", 0.6659, 0.167, 0.0544], ["Si", 0.8325, 0.5007, 0.0547], ["Si", 0.0004, 0.8336, 0.0541], ["Si", 1.0, 0.3334, 0.0547], ["C", 0.1667, 0.5, 0.0677], ["C", 0.3333, 0.8333, 0.0677], ["C", 0.1667, 1.0, 0.0677], ["C", 0.3333, 0.3333, 0.0677], ["C", 0.5, 0.6667, 0.0677], ["C", 0.5, 0.1667, 0.0677], ["C", 0.6667, 0.5, 0.0677], ["C", 0.8333, 0.8333, 0.0677], ["C", 0.6667, 1.0, 0.0677], ["C", 0.8333, 0.3333, 0.0677], ["C", 0.0, 0.6667, 0.0677], ["C", 0.0, 0.1667, 0.0677], ["Si", 0.1667, 0.5, 0.1085], ["Si", 0.3333, 0.8333, 0.1085], ["Si", 0.1667, 1.0, 0.1085], ["Si", 0.3333, 0.3333, 0.1085], ["Si", 0.5, 0.6667, 0.1085], ["Si", 0.5, 0.1667, 0.1085], ["Si", 0.6667, 0.5, 0.1085], ["Si", 0.8333, 0.8333, 0.1085], ["Si", 0.6667, 1.0, 0.1085], ["Si", 0.8333, 0.3333, 0.1085], ["Si", 0.0, 0.6667, 0.1085], ["Si", 0.0, 0.1667, 0.1085], ["C", 0.1667, 0.6667, 0.1221], ["C", 0.3333, 0.0, 0.1221], ["C", 0.1667, 0.1667, 0.1221], ["C", 0.3333, 0.5, 0.1221], ["C", 0.5, 0.8333, 0.1221], ["C", 0.5, 0.3333, 0.1221], ["C", 0.6667, 0.6667, 0.1221], ["C", 0.8333, 0.0, 0.1221], ["C", 0.6667, 0.1667, 0.1221], ["C", 0.8333, 0.5, 0.1221], ["C", 0.0, 0.8333, 0.1221], ["C", 0.0, 0.3333, 0.1221], ["Si", 0.1667, 0.6667, 0.1628], ["Si", 0.3333, 0.0, 0.1628], ["Si", 0.1667, 0.1667, 0.1628], ["Si", 0.3333, 0.5, 0.1628], ["Si", 0.5, 0.8333, 0.1628], ["Si", 0.5, 0.3333, 0.1628], ["Si", 0.6667, 0.6667, 0.1628], ["Si", 0.8333, 0.0, 0.1628], ["Si", 0.6667, 0.1667, 0.1628], ["Si", 0.8333, 0.5, 0.1628], ["Si", 0.0, 0.8333, 0.1628], ["Si", 0.0, 0.3333, 0.1628], ["C", 1.0, 0.5, 0.1762], ["C", 0.1667, 0.8333, 0.1762], ["C", 0.0, 0.0, 0.1762], ["C", 0.1667, 0.3333, 0.1762], ["C", 0.3333, 0.6667, 0.1762], ["C", 0.3333, 0.1667, 0.1762], ["C", 0.5, 0.5, 0.1762], ["C", 0.6667, 0.8333, 0.1762], ["C", 0.5, 1.0, 0.1762], ["C", 0.6667, 0.3333, 0.1762], ["C", 0.8333, 0.6667, 0.1762], ["C", 0.8333, 0.1667, 0.1762], ["Si", 1.0, 0.5, 0.217], ["Si", 0.1667, 0.8333, 0.217], ["Si", 0.0, 0.0, 0.217], ["Si", 0.1667, 0.3333, 0.217], ["Si", 0.3333, 0.6667, 0.217], ["Si", 0.3333, 0.1667, 0.217], ["Si", 0.5, 0.5, 0.217], ["Si", 0.6667, 0.8333, 0.217], ["Si", 0.5, 1.0, 0.217], ["Si", 0.6667, 0.3333, 0.217], ["Si", 0.8333, 0.6667, 0.217], ["Si", 0.8333, 0.1667, 0.217], ["C", 0.1667, 0.6667, 0.2306], ["C", 0.3333, 0.0, 0.2306], ["C", 0.1667, 0.1667, 0.2306], ["C", 0.3333, 0.5, 0.2306], ["C", 0.5, 0.8333, 0.2306], ["C", 0.5, 0.3333, 0.2306], ["C", 0.6667, 0.6667, 0.2306], ["C", 0.8333, 0.0, 0.2306], ["C", 0.6667, 0.1667, 0.2306], ["C", 0.8333, 0.5, 0.2306], ["C", 0.0, 0.8333, 0.2306], ["C", 0.0, 0.3333, 0.2306], ["H", 0.1667, 0.6667, 0.2537], ["H", 0.3333, 0.0, 0.2537], ["H", 0.1667, 0.1667, 0.2537], ["H", 0.3333, 0.5, 0.2537], ["H", 0.5, 0.8333, 0.2537], ["H", 0.5, 0.3333, 0.2537], ["H", 0.6667, 0.6667, 0.2537], ["H", 0.8333, 0.0, 0.2537], ["H", 0.6667, 0.1667, 0.2537], ["H", 0.8333, 0.5, 0.2537], ["H", 0.0, 0.8333, 0.2537], ["H", 0.0, 0.3333, 0.2537], ["O", 0.988, 0.473, 0.6932], ["O", 0.0547, 0.4619, 0.9134], ["Al", 0.4405, 0.7319, 0.713], ["Al", 0.4631, 0.5077, 0.7557], ["O", 0.3056, 0.0266, 0.8508], ["Al", 0.5068, 0.4872, 0.8211], ["Pr", 0.0648, 0.7953, 0.93], ["O", 0.3018, 0.8003, 0.9027], ["O", 0.4229, 0.8137, 0.7903], ["O", 0.2791, 0.0378, 0.6771], ["N", 0.2696, 0.3852, 0.7638], ["Pr", 0.1833, 0.2152, 0.7249], ["O", 0.5831, 0.5215, 0.7856], ["O", 0.8425, 0.1867, 0.6247], ["O", 0.7777, 0.6164, 0.7404], ["O", 0.6687, 0.3402, 0.9649], ["N", 0.0213, 0.0086, 0.6287], ["O", 0.6775, 0.0386, 0.7613], ["O", 0.1278, 0.6313, 0.7516], ["Al", 0.8929, 0.8573, 0.8112], ["O", 0.6996, 0.5043, 0.6826], ["O", 0.4836, 0.4928, 0.9637], ["O", 0.8493, 0.6744, 0.9639], ["O", 0.0869, 0.979, 0.8084], ["O", 0.5859, 0.2354, 0.8516], ["Al", 0.1884, 0.0112, 0.6435], ["O", 0.9074, 0.7231, 0.7914], ["Al", 0.6186, 0.3868, 0.8735], ["Al", 0.6787, 0.4661, 0.7187], ["Pr", 0.1974, 0.8562, 0.7875], ["O", 0.9485, 0.2528, 0.7864], ["O", 0.7321, 0.2064, 0.9146], ["O", 0.833, 0.6987, 0.6246], ["Al", 0.2699, 0.9353, 0.7091], ["Pr", 0.4333, 0.0465, 0.891], ["O", 0.923, 0.2232, 0.7222], ["O", 0.4957, 0.3232, 0.9018], ["O", 0.9502, 0.0275, 0.7513], ["Al", 0.5159, 0.866, 0.7574], ["Pr", 0.9328, 0.6346, 0.6634], ["O", 0.337, 0.1696, 0.9653], ["O", 0.7868, 0.4315, 0.7956], ["Pr", 0.1424, 0.2113, 0.8049], ["Pr", 0.9005, 0.5578, 0.8365], ["O", 0.4903, 0.4879, 0.6255], ["Al", 0.685, 0.1977, 0.9509], ["Al", 0.8472, 0.8615, 0.6422], ["O", 0.8969, 0.7833, 0.8462], ["N", 0.4941, 0.6546, 0.9006], ["Al", 0.1095, 0.4684, 0.9491], ["Pr", 0.2918, 0.6145, 0.8684], ["Al", 0.027, 0.2602, 0.8646], ["Pr", 0.8825, 0.0385, 0.9312], ["Pr", 0.158, 0.5082, 0.7858], ["Pr", 0.6887, 0.7754, 0.8668], ["Pr", 0.1537, 0.4365, 0.656], ["Al", 0.1287, 0.62, 0.7142], ["Al", 0.4308, 0.1657, 0.8284], ["O", 0.2666, 0.0462, 0.7376], ["Pr", 0.5198, 0.1611, 0.7508], ["N", 0.521, 0.6997, 0.7448], ["Al", 0.537, 0.7991, 0.8155], ["O", 0.8635, 0.8349, 0.9065], ["O", 0.6778, 0.8362, 0.9617], ["O", 0.9955, 0.506, 0.6269], ["Pr", 0.7814, 0.8261, 0.7213], ["O", 0.5285, 0.0294, 0.9621], ["O", 0.0157, 0.0004, 0.9635], ["O", 0.3299, 0.1638, 0.6245], ["O", 0.9871, 0.5007, 0.967], ["O", 0.1883, 0.3874, 0.8465], ["O", 0.5585, 0.8986, 0.8477], ["Al", 0.87, 0.1371, 0.7561], ["O", 0.0648, 0.1909, 0.8976], ["O", 0.5377, 0.0416, 0.6252], ["O", 0.117, 0.7667, 0.7003], ["O", 0.4521, 0.6173, 0.8279], ["O", 0.7907, 0.4827, 0.8922], ["O", 0.2774, 0.6138, 0.9652], ["O", 0.8264, 0.1753, 0.966], ["O", 0.4958, 0.3902, 0.7302], ["O", 0.6688, 0.3339, 0.6253], ["O", 0.1408, 0.3296, 0.9635], ["O", 0.7205, 0.846, 0.8089], ["Pr", 0.4549, 0.7819, 0.9371], ["O", 0.2595, 0.3243, 0.68], ["Al", 0.7669, 0.5641, 0.7771], ["Pr", 0.4665, 0.8327, 0.6536], ["N", 0.9064, 0.3377, 0.8601], ["O", 0.8796, 0.8306, 0.6773], ["O", 0.2184, 0.0248, 0.9092], ["O", 0.3867, 0.301, 0.8229], ["N", 0.4162, 0.896, 0.7254], ["Pr", 0.6635, 0.5764, 0.9305], ["Al", 0.8365, 0.3025, 0.7044], ["Al", 0.6999, 0.1985, 0.6402], ["O", 0.6859, 0.8495, 0.6267], ["O", 0.7284, 0.338, 0.7281], ["O", 0.5879, 0.7959, 0.6889], ["O", 0.1423, 0.6669, 0.8213], ["N", 0.9413, 0.0909, 0.8423], ["N", 0.3147, 0.6373, 0.6283], ["Al", 0.8736, 0.3704, 0.8969], ["O", 0.6326, 0.5216, 0.8494], ["Pr", 0.7642, 0.1495, 0.8258], ["O", 0.4308, 0.0887, 0.7954], ["Pr", 0.2883, 0.2657, 0.9286], ["Pr", 0.0789, 0.9944, 0.8664], ["Pr", 0.4722, 0.3414, 0.6619], ["O", 0.1991, 0.8344, 0.9668], ["O", 0.7151, 0.2089, 0.6766], ["O", 0.1743, 0.8506, 0.627], ["O", 0.2763, 0.6191, 0.6952]]}, "structure_after_r2scan": {"lattice_angstrom": [[9.228, 5.328, 0.0], [-9.228, 5.328, 0.0], [0.0, 0.0, 46.41]], "sites_fractional": [["Si", 0.999, 0.5056, 0.5925], ["Si", 0.1683, 0.8342, 0.5915], ["Si", 0.0047, 0.0019, 0.5923], ["Si", 0.1703, 0.3356, 0.5822], ["Si", 0.3242, 0.6565, 0.5927], ["Si", 0.3371, 0.1681, 0.5898], ["Si", 0.5002, 0.4983, 0.5915], ["Si", 0.6686, 0.8351, 0.5909], ["Si", 0.5072, 0.008, 0.5906], ["Si", 0.6681, 0.3357, 0.591], ["Si", 0.8336, 0.6721, 0.5895], ["Si", 0.8376, 0.1684, 0.5902], ["C", 0.1655, 0.6672, 0.5776], ["C", 0.3366, 0.0012, 0.5773], ["C", 0.1689, 0.1672, 0.5767], ["C", 0.3369, 0.5012, 0.5759], ["C", 0.4981, 0.8329, 0.5793], ["C", 0.502, 0.3339, 0.577], ["C", 0.6645, 0.6675, 0.5769], ["C", 0.8368, 0.0015, 0.5775], ["C", 0.672, 0.1712, 0.5764], ["C", 0.8331, 0.5028, 0.5776], ["C", 0.0035, 0.8362, 0.5766], ["C", 0.0028, 0.3379, 0.5774], ["Si", 0.1661, 0.6672, 0.537], ["Si", 0.3342, 0.9998, 0.5365], ["Si", 0.1667, 0.1657, 0.5354], ["Si", 0.3348, 0.5009, 0.5353], ["Si", 0.499, 0.833, 0.5373], ["Si", 0.501, 0.3334, 0.5365], ["Si", 0.666, 0.6666, 0.5365], ["Si", 0.8336, 0.9994, 0.5367], ["Si", 0.6671, 0.1671, 0.5362], ["Si", 0.8334, 0.5009, 0.5367], ["Si", 0.0004, 0.8336, 0.5365], ["Si", 0.0001, 0.3345, 0.5357], ["C", 0.1667, 0.5, 0.5228], ["C", 0.3333, 0.8333, 0.5228], ["C", 0.1667, 1.0, 0.5228], ["C", 0.3333, 0.3333, 0.5228], ["C", 0.5, 0.6667, 0.5228], ["C", 0.5, 0.1667, 0.5228], ["C", 0.6667, 0.5, 0.5228], ["C", 0.8333, 0.8333, 0.5228], ["C", 0.6667, 1.0, 0.5228], ["C", 0.8333, 0.3333, 0.5228], ["C", 0.0, 0.6667, 0.5228], ["C", 0.0, 0.1667, 0.5228], ["Si", 0.1667, 0.5, 0.482], ["Si", 0.3333, 0.8333, 0.482], ["Si", 0.1667, 1.0, 0.482], ["Si", 0.3333, 0.3333, 0.482], ["Si", 0.5, 0.6667, 0.482], ["Si", 0.5, 0.1667, 0.482], ["Si", 0.6667, 0.5, 0.482], ["Si", 0.8333, 0.8333, 0.482], ["Si", 0.6667, 1.0, 0.482], ["Si", 0.8333, 0.3333, 0.482], ["Si", 0.0, 0.6667, 0.482], ["Si", 0.0, 0.1667, 0.482], ["C", 0.1667, 0.6667, 0.4684], ["C", 0.3333, 0.0, 0.4684], ["C", 0.1667, 0.1667, 0.4684], ["C", 0.3333, 0.5, 0.4684], ["C", 0.5, 0.8333, 0.4684], ["C", 0.5, 0.3333, 0.4684], ["C", 0.6667, 0.6667, 0.4684], ["C", 0.8333, 0.0, 0.4684], ["C", 0.6667, 0.1667, 0.4684], ["C", 0.8333, 0.5, 0.4684], ["C", 0.0, 0.8333, 0.4684], ["C", 0.0, 0.3333, 0.4684], ["Si", 0.1667, 0.6667, 0.4277], ["Si", 0.3333, 0.0, 0.4277], ["Si", 0.1667, 0.1667, 0.4277], ["Si", 0.3333, 0.5, 0.4277], ["Si", 0.5, 0.8333, 0.4277], ["Si", 0.5, 0.3333, 0.4277], ["Si", 0.6667, 0.6667, 0.4277], ["Si", 0.8333, 0.0, 0.4277], ["Si", 0.6667, 0.1667, 0.4277], ["Si", 0.8333, 0.5, 0.4277], ["Si", 0.0, 0.8333, 0.4277], ["Si", 0.0, 0.3333, 0.4277], ["C", 1.0, 0.5, 0.4143], ["C", 0.1667, 0.8333, 0.4143], ["C", 0.0, 0.0, 0.4143], ["C", 0.1667, 0.3333, 0.4143], ["C", 0.3333, 0.6667, 0.4143], ["C", 0.3333, 0.1667, 0.4143], ["C", 0.5, 0.5, 0.4143], ["C", 0.6667, 0.8333, 0.4143], ["C", 0.5, 1.0, 0.4143], ["C", 0.6667, 0.3333, 0.4143], ["C", 0.8333, 0.6667, 0.4143], ["C", 0.8333, 0.1667, 0.4143], ["Si", 1.0, 0.5, 0.3735], ["Si", 0.1667, 0.8333, 0.3735], ["Si", 0.0, 0.0, 0.3735], ["Si", 0.1667, 0.3333, 0.3735], ["Si", 0.3333, 0.6667, 0.3735], ["Si", 0.3333, 0.1667, 0.3735], ["Si", 0.5, 0.5, 0.3735], ["Si", 0.6667, 0.8333, 0.3735], ["Si", 0.5, 1.0, 0.3735], ["Si", 0.6667, 0.3333, 0.3735], ["Si", 0.8333, 0.6667, 0.3735], ["Si", 0.8333, 0.1667, 0.3735], ["C", 0.1667, 0.6667, 0.3599], ["C", 0.3333, 0.0, 0.3599], ["C", 0.1667, 0.1667, 0.3599], ["C", 0.3333, 0.5, 0.3599], ["C", 0.5, 0.8333, 0.3599], ["C", 0.5, 0.3333, 0.3599], ["C", 0.6667, 0.6667, 0.3599], ["C", 0.8333, 0.0, 0.3599], ["C", 0.6667, 0.1667, 0.3599], ["C", 0.8333, 0.5, 0.3599], ["C", 0.0, 0.8333, 0.3599], ["C", 0.0, 0.3333, 0.3599], ["H", 0.1667, 0.6667, 0.3368], ["H", 0.3333, 0.0, 0.3368], ["H", 0.1667, 0.1667, 0.3368], ["H", 0.3333, 0.5, 0.3368], ["H", 0.5, 0.8333, 0.3368], ["H", 0.5, 0.3333, 0.3368], ["H", 0.6667, 0.6667, 0.3368], ["H", 0.8333, 0.0, 0.3368], ["H", 0.6667, 0.1667, 0.3368], ["H", 0.8333, 0.5, 0.3368], ["H", 0.0, 0.8333, 0.3368], ["H", 0.0, 0.3333, 0.3368], ["Si", 0.9935, 0.4999, 0.002], ["Si", 0.172, 0.8331, 0.0013], ["Si", 0.0048, 0.9991, 0.9993], ["Si", 0.1619, 0.3287, 0.0003], ["Si", 0.3179, 0.6524, 0.0007], ["Si", 0.3349, 0.1647, 0.0003], ["Si", 0.495, 0.4952, 0.9993], ["Si", 0.6677, 0.8306, 0.9981], ["Si", 0.4998, 0.0008, 0.9986], ["Si", 0.6651, 0.3353, 0.0004], ["Si", 0.8358, 0.6671, 0.9989], ["Si", 0.8333, 0.1662, 0.0014], ["C", 0.1625, 0.6635, 0.0152], ["C", 0.3366, 0.0001, 0.0141], ["C", 0.1669, 0.1659, 0.0134], ["C", 0.3295, 0.4945, 0.0138], ["C", 0.4946, 0.8274, 0.0103], ["C", 0.4994, 0.3332, 0.0139], ["C", 0.6657, 0.6647, 0.0121], ["C", 0.8338, 0.9977, 0.0126], ["C", 0.6654, 0.1659, 0.0136], ["C", 0.8294, 0.5002, 0.0142], ["C", 0.002, 0.8326, 0.0131], ["C", 0.9984, 0.3328, 0.0142], ["Si", 0.166, 0.6661, 0.055], ["Si", 0.3346, 0.0004, 0.0543], ["Si", 0.1666, 0.1666, 0.0541], ["Si", 0.3326, 0.4986, 0.0543], ["Si", 0.4986, 0.832, 0.0532], ["Si", 0.5001, 0.3336, 0.0542], ["Si", 0.6666, 0.6662, 0.0534], ["Si", 0.8335, 0.9991, 0.0538], ["Si", 0.6658, 0.1665, 0.0542], ["Si", 0.8323, 0.5003, 0.0545], ["Si", 0.0001, 0.8331, 0.0539], ["Si", 0.9999, 0.3331, 0.0546], ["C", 0.1667, 0.5, 0.0677], ["C", 0.3333, 0.8333, 0.0677], ["C", 0.1667, 1.0, 0.0677], ["C", 0.3333, 0.3333, 0.0677], ["C", 0.5, 0.6667, 0.0677], ["C", 0.5, 0.1667, 0.0677], ["C", 0.6667, 0.5, 0.0677], ["C", 0.8333, 0.8333, 0.0677], ["C", 0.6667, 1.0, 0.0677], ["C", 0.8333, 0.3333, 0.0677], ["C", 0.0, 0.6667, 0.0677], ["C", 0.0, 0.1667, 0.0677], ["Si", 0.1667, 0.5, 0.1085], ["Si", 0.3333, 0.8333, 0.1085], ["Si", 0.1667, 1.0, 0.1085], ["Si", 0.3333, 0.3333, 0.1085], ["Si", 0.5, 0.6667, 0.1085], ["Si", 0.5, 0.1667, 0.1085], ["Si", 0.6667, 0.5, 0.1085], ["Si", 0.8333, 0.8333, 0.1085], ["Si", 0.6667, 1.0, 0.1085], ["Si", 0.8333, 0.3333, 0.1085], ["Si", 0.0, 0.6667, 0.1085], ["Si", 0.0, 0.1667, 0.1085], ["C", 0.1667, 0.6667, 0.1221], ["C", 0.3333, 0.0, 0.1221], ["C", 0.1667, 0.1667, 0.1221], ["C", 0.3333, 0.5, 0.1221], ["C", 0.5, 0.8333, 0.1221], ["C", 0.5, 0.3333, 0.1221], ["C", 0.6667, 0.6667, 0.1221], ["C", 0.8333, 0.0, 0.1221], ["C", 0.6667, 0.1667, 0.1221], ["C", 0.8333, 0.5, 0.1221], ["C", 0.0, 0.8333, 0.1221], ["C", 0.0, 0.3333, 0.1221], ["Si", 0.1667, 0.6667, 0.1628], ["Si", 0.3333, 0.0, 0.1628], ["Si", 0.1667, 0.1667, 0.1628], ["Si", 0.3333, 0.5, 0.1628], ["Si", 0.5, 0.8333, 0.1628], ["Si", 0.5, 0.3333, 0.1628], ["Si", 0.6667, 0.6667, 0.1628], ["Si", 0.8333, 0.0, 0.1628], ["Si", 0.6667, 0.1667, 0.1628], ["Si", 0.8333, 0.5, 0.1628], ["Si", 0.0, 0.8333, 0.1628], ["Si", 0.0, 0.3333, 0.1628], ["C", 1.0, 0.5, 0.1762], ["C", 0.1667, 0.8333, 0.1762], ["C", 0.0, 0.0, 0.1762], ["C", 0.1667, 0.3333, 0.1762], ["C", 0.3333, 0.6667, 0.1762], ["C", 0.3333, 0.1667, 0.1762], ["C", 0.5, 0.5, 0.1762], ["C", 0.6667, 0.8333, 0.1762], ["C", 0.5, 1.0, 0.1762], ["C", 0.6667, 0.3333, 0.1762], ["C", 0.8333, 0.6667, 0.1762], ["C", 0.8333, 0.1667, 0.1762], ["Si", 1.0, 0.5, 0.217], ["Si", 0.1667, 0.8333, 0.217], ["Si", 0.0, 0.0, 0.217], ["Si", 0.1667, 0.3333, 0.217], ["Si", 0.3333, 0.6667, 0.217], ["Si", 0.3333, 0.1667, 0.217], ["Si", 0.5, 0.5, 0.217], ["Si", 0.6667, 0.8333, 0.217], ["Si", 0.5, 1.0, 0.217], ["Si", 0.6667, 0.3333, 0.217], ["Si", 0.8333, 0.6667, 0.217], ["Si", 0.8333, 0.1667, 0.217], ["C", 0.1667, 0.6667, 0.2306], ["C", 0.3333, 0.0, 0.2306], ["C", 0.1667, 0.1667, 0.2306], ["C", 0.3333, 0.5, 0.2306], ["C", 0.5, 0.8333, 0.2306], ["C", 0.5, 0.3333, 0.2306], ["C", 0.6667, 0.6667, 0.2306], ["C", 0.8333, 0.0, 0.2306], ["C", 0.6667, 0.1667, 0.2306], ["C", 0.8333, 0.5, 0.2306], ["C", 0.0, 0.8333, 0.2306], ["C", 0.0, 0.3333, 0.2306], ["H", 0.1667, 0.6667, 0.2537], ["H", 0.3333, 0.0, 0.2537], ["H", 0.1667, 0.1667, 0.2537], ["H", 0.3333, 0.5, 0.2537], ["H", 0.5, 0.8333, 0.2537], ["H", 0.5, 0.3333, 0.2537], ["H", 0.6667, 0.6667, 0.2537], ["H", 0.8333, 0.0, 0.2537], ["H", 0.6667, 0.1667, 0.2537], ["H", 0.8333, 0.5, 0.2537], ["H", 0.0, 0.8333, 0.2537], ["H", 0.0, 0.3333, 0.2537], ["O", 0.9729, 0.4652, 0.6938], ["O", 0.0459, 0.4529, 0.9142], ["Al", 0.4228, 0.718, 0.7134], ["Al", 0.4419, 0.4871, 0.7575], ["O", 0.2916, 0.0065, 0.8522], ["Al", 0.5057, 0.4676, 0.8218], ["Pr", 0.0566, 0.7679, 0.9305], ["O", 0.2958, 0.7833, 0.903], ["O", 0.4236, 0.8034, 0.7923], ["O", 0.2749, 0.035, 0.6775], ["N", 0.247, 0.3682, 0.7672], ["Pr", 0.1679, 0.2004, 0.7268], ["O", 0.5756, 0.5005, 0.7859], ["O", 0.8435, 0.1849, 0.625], ["O", 0.7612, 0.5925, 0.7403], ["O", 0.6691, 0.3326, 0.9648], ["N", 0.0164, 0.0009, 0.629], ["O", 0.6614, 0.0168, 0.7591], ["O", 0.1111, 0.6279, 0.7507], ["Al", 0.8933, 0.8384, 0.8114], ["O", 0.6724, 0.4793, 0.6836], ["O", 0.4811, 0.4874, 0.9641], ["O", 0.8452, 0.6697, 0.9635], ["O", 0.0803, 0.9697, 0.8073], ["O", 0.5746, 0.2105, 0.8533], ["Al", 0.1825, 0.0016, 0.6437], ["O", 0.9015, 0.7036, 0.7913], ["Al", 0.6096, 0.3658, 0.8744], ["Al", 0.6509, 0.4406, 0.7197], ["Pr", 0.1896, 0.8338, 0.7878], ["O", 0.9233, 0.2037, 0.7899], ["O", 0.7211, 0.1882, 0.9146], ["O", 0.8295, 0.6918, 0.6243], ["Al", 0.254, 0.9231, 0.7087], ["Pr", 0.4179, 0.0331, 0.8932], ["O", 0.9309, 0.2486, 0.7298], ["O", 0.485, 0.3077, 0.9026], ["O", 0.9266, 0.0064, 0.7447], ["Al", 0.5009, 0.8432, 0.7583], ["Pr", 0.9035, 0.6123, 0.664], ["O", 0.3412, 0.1614, 0.9661], ["O", 0.7992, 0.4183, 0.7941], ["Pr", 0.1413, 0.2063, 0.8099], ["Pr", 0.8942, 0.5373, 0.8371], ["O", 0.4868, 0.4825, 0.6258], ["Al", 0.6811, 0.1865, 0.9512], ["Al", 0.8423, 0.8523, 0.642], ["O", 0.901, 0.7653, 0.8463], ["N", 0.5015, 0.6424, 0.9017], ["Al", 0.1079, 0.4625, 0.9494], ["Pr", 0.302, 0.6063, 0.8679], ["Al", 0.0214, 0.2471, 0.8686], ["Pr", 0.8709, 0.0161, 0.9323], ["Pr", 0.0882, 0.4606, 0.7818], ["Pr", 0.6897, 0.757, 0.8661], ["Pr", 0.1361, 0.4331, 0.658], ["Al", 0.1147, 0.6164, 0.7135], ["Al", 0.4197, 0.1414, 0.8295], ["O", 0.2487, 0.0293, 0.7378], ["Pr", 0.4993, 0.1291, 0.7507], ["N", 0.501, 0.6771, 0.7448], ["Al", 0.5366, 0.7803, 0.8158], ["O", 0.8631, 0.8171, 0.9063], ["O", 0.6736, 0.8328, 0.9624], ["O", 0.9877, 0.5018, 0.6274], ["Pr", 0.7586, 0.7977, 0.7208], ["O", 0.5259, 0.0187, 0.9623], ["O", 0.0173, 0.0039, 0.964], ["O", 0.3235, 0.1565, 0.6248], ["O", 0.9901, 0.5021, 0.9671], ["O", 0.1881, 0.3668, 0.852], ["O", 0.5566, 0.8758, 0.8489], ["Al", 0.8529, 0.1129, 0.7567], ["O", 0.0574, 0.1783, 0.9017], ["O", 0.5367, 0.0334, 0.6262], ["O", 0.1019, 0.7581, 0.6977], ["O", 0.4603, 0.6026, 0.8301], ["O", 0.7808, 0.4663, 0.8935], ["O", 0.2764, 0.6113, 0.9653], ["O", 0.8265, 0.1696, 0.9658], ["O", 0.4692, 0.3682, 0.7314], ["O", 0.6656, 0.325, 0.6267], ["O", 0.145, 0.3287, 0.964], ["O", 0.7223, 0.8322, 0.8098], ["Pr", 0.4541, 0.7706, 0.937], ["O", 0.2358, 0.3104, 0.6808], ["Al", 0.7617, 0.5443, 0.7768], ["Pr", 0.4646, 0.8182, 0.652], ["N", 0.9022, 0.3253, 0.8612], ["O", 0.862, 0.8093, 0.6768], ["O", 0.2054, 0.006, 0.9115], ["O", 0.3833, 0.2829, 0.8247], ["N", 0.3936, 0.876, 0.7274], ["Pr", 0.6544, 0.5596, 0.93], ["Al", 0.8293, 0.2947, 0.707], ["Al", 0.6988, 0.19, 0.6416], ["O", 0.682, 0.8433, 0.6268], ["O", 0.7034, 0.3143, 0.7284], ["O", 0.571, 0.7828, 0.6898], ["O", 0.1287, 0.6334, 0.8191], ["N", 0.9324, 0.0728, 0.8479], ["N", 0.304, 0.6188, 0.6281], ["Al", 0.8653, 0.3564, 0.898], ["O", 0.6346, 0.5017, 0.8493], ["Pr", 0.7545, 0.1206, 0.8299], ["O", 0.4189, 0.0666, 0.7964], ["Pr", 0.275, 0.2462, 0.9304], ["Pr", 0.0674, 0.976, 0.869], ["Pr", 0.4466, 0.329, 0.6624], ["O", 0.1963, 0.8317, 0.9671], ["O", 0.7254, 0.1923, 0.6778], ["O", 0.1739, 0.846, 0.6269], ["O", 0.2603, 0.6117, 0.6946]]}, "definitions": "The barrier for holes is the channel's valence edge less the insulator's, and that for electrons is the insulator's conduction edge less the channel's. By our own rule, the glass's valence edge passes over one filled level for every 20 anions, which in oxides usually puts it 0.2 to 0.7 eV under the highest, and with nitrogen can put it further. Its conduction edge passes over up to as many empty levels that are spread over fewer than ten atoms.", "run_times": ["r²SCAN and HSE06 on the channel's crystal in our DFT code (8 atoms): 8 s on 16 vCPUs (Intel Xeon).", "melt, quench and vibrations of the glass with PET-MAD, 6 runs (107 atoms): 2,392 to 2,461 s each on 4 vCPUs (AMD EPYC).", "r²SCAN relaxation of the glass in our DFT code, 6 runs (107 atoms): 194 to 484 s each on 16 vCPUs (AMD EPYC, Intel Xeon).", "levels of the glass in our DFT code, once with HSE06 and twice with dielectric-dependent PBE0, 6 runs (107 atoms): 194 to 352 s each on 16 vCPUs (AMD EPYC).", "melt and quench of the insulator on the channel with PET-MAD, 10 runs (281 atoms): 1,288 to 14,490 s each on 16 vCPUs (AMD EPYC).", "r²SCAN relaxation of the stack in our DFT code, 10 runs (377 atoms): 204 to 873 s each on 16 vCPUs (AMD EPYC, Intel Xeon)."]}